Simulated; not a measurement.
{"formula": "SrSn3Cl8", "space_group": "Pm-3m", "property": "orbital make-up of the electronic states", "method": {"name": "r²SCAN+rVV10, with Löwdin's projections of the states", "program": "our DFT code", "known_error": "In our tests on 61 crystals, our DFT code and VASP agreed within 0.05 eV on a centre and 1 point on a share nine times in ten, but another choice of orbitals often changes a share by 10 to 60% of itself, and typically moves a centre by 0.1 eV, or by 0.3 for an early metal's d and 0.7 for a metal's p."}, "notes": ["Our DFT code projects the states on free atoms' orbitals, made orthogonal by Löwdin's method, and our own script averages over energy, so counts and shares are approximate.", "A shell's centre is the mean energy of the middle 80% of its filled states, over all its element's atoms, and its marks are the means around their 10% and 90% points. Its count includes its share of the bonds, so a formally empty shell has one too.", "Energies are from the valence-band top, and states are counted down to −17 eV. A shell may have gaps between its marks, so its centre is a mean and needn't be a level. Weight in a distant band can pull a mark far out, and the centre too.", "The shares of the highest filled and the lowest empty state are means over any states that are degenerate with them. Those within 0.3 eV can differ, since a flatter band nearby can outweigh that state.", "The rest of the states lies in shells that aren't named, such as most elements' outer s, or in no orbital, as between the atoms. Most metals' empty p shells aren't projected on, so their neighbours' counts and shares take in part of that weight.", "The empty d shell of Sr is projected on for the shares, and not for the counts.", "The d shell of Sr is wide enough to take in part of the neighbours' states, so its weight in the filled states can be too high.", "These states are calculated without spin–orbit coupling, which would split Sn 5p.", "The remaining notes are on the crystal's structure and ground state.", "The gap of a halide in r²SCAN+rVV10 is typically 25 to 35% too narrow, by our tests."], "caution": "The crystal's structure or ground state is in some doubt; see the notes after the results.", "structure": {"cell": {"a": 6.886}, "sites": [["Sr", "1a", 0, 0, 0], ["Sn", "3c", 0, 0.5, 0.5], ["Cl", "8g", 0.251, 0.251, 0.251]], "relaxed_in": "r²SCAN+rVV10", "starting_structure": "a calculated one from the Alexandria database"}, "values": {"filled_shells": {"Sn 5s": {"electrons_per_atom": 2.0, "centre_eV": -4.44, "lower_mark_eV": -6.7, "upper_mark_eV": -0.4}, "Sn 5p": {"electrons_per_atom": 1.2, "centre_eV": null, "lower_mark_eV": null, "upper_mark_eV": -2.2}, "Cl 3p": {"electrons_per_atom": 5.5, "centre_eV": -2.31, "lower_mark_eV": -4.0, "upper_mark_eV": -0.9}}, "shares_within_0.3_eV_of_the_valence_band_top_percent": {"Cl 3p": 68, "Sn 5s": 31, "the rest": 1}, "shares_within_0.3_eV_of_the_conduction_band_bottom_percent": {"Sn 5p": 79, "Sr 4d": 4, "Cl 3p": 4, "the rest": 13}, "shares_of_the_highest_filled_state_percent": {"Cl 3p": 70, "Sn 5s": 30}, "shares_of_the_lowest_empty_state_percent": {"Sn 5p": 80, "Sr 4d": 5, "Cl 3p": 1, "Sn 5s": 1, "the rest": 14}}, "ground_state": {"method": "r²SCAN+rVV10", "program": "our DFT code", "energy_above_hull_meV_per_atom": 59, "magnetic_order": "none"}, "notes_on_the_results": {"notes": ["Part of Sn 5p lies far down, among the s bands, which pull its lower mark down to −14.6 eV, and can pull its centre too, which comes out at −4.84 eV, so neither is given as a value.", "The remaining notes are on the crystal's structure and ground state.", "The crystal's relaxation began in space group R-3m with 12 atoms in the primitive cell, and ended within 0.03 Å of the higher symmetry of space group Pm-3m.", "The crystal's strongest bonds, judged by their lengths, formed layers before its relaxation, and now form a three-dimensional network."]}, "run_times": {"this_property": ["Our DFT code, r²SCAN+rVV10 single point with density of states, 2 runs (12 atoms, 4×4×4 k-mesh, 8×8×8 k-mesh for the density of states): 6 to 16 s each on 16 vCPUs.", "Of these, the runs added for the analysis of the shells (methods run: r²SCAN+rVV10) used 4.3 vCPU-minutes.", "Of these, the runs added for the analysis of the band edges (methods run: r²SCAN+rVV10) used 96 vCPU-seconds.", "A calculation may also rest on runs that weren't added for it."]}}